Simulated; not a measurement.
{"formula": "K3AlP2", "space_group": "P-1", "property": "point defect", "of": {"defect": "P on Al's site", "site": ["Al", "2i", 0.3434, 0.6114, 0.9904]}, "method": {"name": "r²SCAN+rVV10 supercell at one k-point, searched from several starting structures in PBEsol, corrected for its size, and set against HSE06's band edges", "program": "VASP 6.6.1, with our DFT code for the band edges and the permittivity, and pydefect 0.10.1 for the correction"}, "notes": ["Charges from +2 to 0 were calculated, in a supercell of 96 atoms whose images lie 12.3 Å apart. There, at one mean-value k-point, away from Γ, VASP relaxed 14 defect structures with PBEsol, and then, with r²SCAN+rVV10, the best at each charge that the defect held. A relaxation stops, often at its first step in the second functional, once it is predicted to gain under 4 meV more in the first or 8 meV in the second, and that gain is counted. One that runs out of steps may have up to 50 meV left. The size correction (after Kumagai and Oba) uses a static permittivity of 8.7 to 13.0 by axis. Of three sites it is on the one that is lowest at a charge of +2, by 0.11 and 0.53 eV in PBEsol. Its other charges were started only there, and on another site its levels may differ. Of the four sites that Al has, only three were calculated.", "Each charge's spin was chosen at a k-point that splits degenerate levels, and in PBEsol unless another came close there, so a higher one may be the true one. Only the nearest neighbours are listed, so longer bonds may be left out."], "caution": "Some of these results are doubtful; see the notes after them.", "structure": {"cell": {"a": 8.789, "b": 11.744, "c": 15.141, "alpha": 72.58, "beta": 73.25, "gamma": 71.86}, "sites": [["K", "2i", 0.0134, 0.3792, 0.0851], ["K", "2i", 0.0092, 0.425, 0.6597], ["K", "2i", 0.0367, 0.0813, 0.2432], ["K", "2i", 0.1552, 0.0842, 0.807], ["K", "2i", 0.1785, 0.9197, 0.4719], ["K", "2i", 0.2809, 0.2485, 0.8818], ["K", "2i", 0.31, 0.7624, 0.1821], ["K", "2i", 0.3222, 0.398, 0.194], ["K", "2i", 0.326, 0.6217, 0.482], ["K", "2i", 0.3371, 0.573, 0.7448], ["K", "2i", 0.4642, 0.9004, 0.6504], ["K", "2i", 0.4796, 0.1075, 0.0874], ["Al", "2i", 0.0927, 0.8574, 0.9912], ["Al", "2i", 0.1399, 0.2669, 0.4462], ["Al", "2i", 0.3434, 0.6114, 0.9904], ["Al", "2i", 0.3491, 0.2213, 0.5748], ["P", "2i", 0.0126, 0.7072, 0.6568], ["P", "2i", 0.0911, 0.6615, 0.1056], ["P", "2i", 0.1363, 0.1286, 0.5918], ["P", "2i", 0.1722, 0.0128, 0.0377], ["P", "2i", 0.2805, 0.7803, 0.8576], ["P", "2i", 0.3422, 0.3688, 0.4307], ["P", "2i", 0.406, 0.4092, 0.9604], ["P", "2i", 0.4954, 0.828, 0.318]], "relaxed_in": "r²SCAN+rVV10", "starting_structure": "a measured one from the Crystallography Open Database"}, "values": {"host_band_gap_eV": 1.41, "stable_charges": null, "transition_levels": [{"charges": "+2/+1", "above_valence_band_eV": null, "below_conduction_band_eV": null}], "formation_energy_with_fermi_level_at_valence_band_top_eV": {"+2": -0.18, "+1": null}, "formation_energy_with_fermi_level_in_mid_gap_eV": 1.22, "growth_for_these_energies": {"favours_the_defect": "most", "chemical_potentials_from_elements_at_0_K_eV": {"P": -0.86, "Al": -1.2}, "in_equilibrium_with": ["solid K₃Al₂P₃ (structure by analogy)", "solid K₅P₄ (structure by analogy)"]}, "opposite_growth": {"chemical_potentials_from_elements_at_0_K_eV": {"P": -1.75, "Al": -0.31}, "in_equilibrium_with": ["elemental K", "solid K₃Al₂P₃ (structure by analogy)"], "adds_to_formation_energy_eV": 1.79}}, "ground_state": {"method": "r²SCAN+rVV10", "program": "our DFT code", "energy_above_hull_meV_per_atom": 0, "magnetic_order": "none"}, "notes_on_the_results": {"notes": ["Aligned by the mean electrostatic potential, HSE06's valence-band top lies 0.29 eV below r²SCAN+rVV10's, and its conduction-band bottom 0.11 eV above r²SCAN+rVV10's, whose gap is 1.01 eV with the supercell's settings. Unless it is said below, a deep level stays put while those edges move, so its depth changes by that edge's shift.", "The level (+2/+1) isn't settled: at a charge of +1, the search for a trapped electron found only one that has at most a quarter of its orbital on any one atom, and whose depth this method can't give. Such a carrier can still be a small polaron that one atom shares with its neighbours. By r²SCAN or r²SCAN+rVV10, with the self-interaction taken out, most that we examined had over two thirds of their orbital on seven atoms. At a charge of 0 the electron has a wide orbital made of the band's own states, so that electron's energy is counted from the conduction-band bottom, and moves with it from r²SCAN to HSE06.", "At a charge of +2, it has 4 P at 2.20 Å, where Al had 4 P at 2.42 to 2.44 Å. At a charge of 0, with two unpaired electrons and 49% of the atoms' spin on four K, two Al and two P, it has 4 P at 2.19 Å, where Al had 4 P at 2.42 to 2.44 Å.", "The spin isn't settled, since with no unpaired electrons the charge of 0 lies only about 0.01 eV higher than with two. No run was made at a negative charge, since the search stops where PBEsol shows no level of the defect's own for more electrons, so such a state isn't ruled out.", "These further numbers aren't settled. A state at a charge of +1 isn't counted, since a carrier might trap itself more deeply. If it is counted, then by r²SCAN+rVV10's own states, at +2, +1 and 0, (+2/0) lies 0.22 eV below the conduction-band bottom, and the metastable (+2/+1) lies 0.16 eV below the conduction-band bottom. A carrier in a wide orbital is counted from its band edge there, and moves with it from r²SCAN to HSE06. The energy of an electron in a wide orbital depends on the cell. At its one k-point, the perfect crystal's lowest empty level lies 0.31 eV above the conduction-band bottom. At a charge of +1 the search for a trapped electron found one that is bound by 0.60 eV, but only 21% of it lies on its leading atom. The distortion that traps the electron costs 0.45 eV, so that its light would peak at 0.36 eV.", "Whether a charge more negative than +1 is stable isn't known, since that turns on an energy that this method can't give.", "These numbers aren't settled, and are only for information. The charges that came out stable are +2 and 0. With the Fermi level at the valence-band top, the formation energy came out at 1.04 eV or less at a charge of +1 and 2.19 eV at 0. A bound isn't a run's energy, but that of the next charge with a weakly bound carrier added. Counted from the valence-band top, the runs put the level (+2/0) at 1.19 eV.", "With the Fermi level less than 0.09 eV above the valence-band top its energy is below zero, so it would form until it had pushed the Fermi level back.", "The remaining notes are on the crystal's structure and ground state.", "An estimate puts this formula's other structure higher. It rests on a stored DFT result in our DFT code's r²SCAN, shifted by a fit to the scale of our DFT code's r²SCAN+rVV10. Only the shift depends on a structure that a learned potential relaxed.", "At its size, the gap in r²SCAN+rVV10 is typically 20 to 40% too narrow, by our tests, and can be under half the real one."], "on_the_method": {"known_error": "This sort of defect wasn't checked systematically, but donors' levels deeper than 0.1 eV were 0.4 eV from measured ones on average, and anion vacancies' 0.6 eV; formation energies were 0.5 eV off for Schottky and Frenkel pairs, nearly all in halides, and a like calculation of neutral oxygen vacancies was 0.8 eV off."}}, "run_times": {"this_property": ["Our DFT code, r²SCAN single point, 2 runs (48 atoms): 13 s (8 k-points) and 27 s (32 k-points) on 16 vCPUs (AMD EPYC).", "Our DFT code, r²SCAN single point with band energies, 3 runs (48 atoms): from 16 s (8 k-points, bands at 7 k-points) to 35 s (8 k-points, bands at 40 k-points) on 16 vCPUs, summing to 72 s.", "Our DFT code, HSE06 single point (48 atoms, 4 k-points): 3.8 min on 32 vCPUs (Intel Xeon).", "Our DFT code, r²SCAN DFPT Γ-point phonons, permittivity and Born charges with their ground state (48 atoms, 18 k-points, further k-points of its own for the field's response): 13 min on 16 vCPUs (Intel Xeon).", "pydefect, finite-size charge corrections, 16 runs: 2 to 4 s each on 4 vCPUs, summing to 40 s.", "Its runs, timed or not, include those on the perfect crystal, and any on an element, but not those behind its hull of competing phases."]}}